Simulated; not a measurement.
{"formula": "CsK5F6", "space_group": "C2/m", "property": "relaxed structure and formation energy", "method": {"name": "r²SCAN", "program": "dft", "known_error": "On oxides and halides in our tests, it missed measured formation enthalpies by 0.07 eV per atom and volumes by 1% on average. Its competing phases and elements may have used any of our builds. Put on one zero, their energies agreed within 0.13 meV per atom in nine of ten, but about one magnetic run in fifty ended in another state."}, "notes": ["A learned potential took the relaxation's first steps, and DFT finished it. No distortion of lower symmetry was looked for, except any that an order of spins or orbitals brings, so the crystal may be unstable against one.", "The hull is built from a list of measured and predicted phases of these elements, in the same method. Most of those were relaxed by a learned potential and then loosely by DFT, which in a few left the potential's cell as it was.", "A label such as K1 counts that element's sites, in the structure's order.", "The formation energy is relative to bcc Cs, bcc K and F₂ molecules.", "Our list of phases has no other structure of this formula, so none was compared.", "The gap of a halide in r²SCAN is typically 25 to 35% too narrow, by our tests."], "structure": {"cell": {"a": 6.683, "b": 11.56, "c": 6.665, "beta": 109.62}, "sites": [["Cs", "2a", 0, 0, 0], ["K", "2d", 0, 0.5, 0.5], ["K", "4g", 0, 0.3332, 0], ["K", "4h", 0, 0.1655, 0.5], ["F", "4i", 0.2663, 0, 0.7378], ["F", "8j", 0.2358, 0.3224, 0.7419]], "relaxed_in": "r²SCAN", "before_relaxation": {"source": "a calculated one from the Alexandria database", "space_group": "C2/m", "cell": {"a": 6.798, "b": 11.766, "c": 6.783, "beta": 109.61}, "sites": [["Cs", "2a", 0, 0, 0], ["K", "2d", 0, 0.5, 0.5], ["K", "4g", 0, 0.3334, 0], ["K", "4h", 0, 0.1673, 0.5], ["F", "4i", 0.264, 0, 0.7378], ["F", "8j", 0.2379, 0.3239, 0.7437]]}}, "values": {"formation_energy_eV_per_atom": -2.898, "energy_above_hull_meV_per_atom": 19, "cohesive_energy_eV_per_atom": 3.75, "band_gap_eV": 6.62, "gap_is_direct": false, "least_direct_gap_eV": 6.64, "density_g_per_cm3": 3.03, "volume_Å3_per_atom": 20.21, "magnetic_order": "none", "dimensions_of_bonding": 3, "is_polar": false, "nearest_neighbours_Å": {"K–F": 2.57, "Cs–F": 2.87}, "neighbours": {"Cs": "6 F (4 at 2.87 and 2 at 2.88 Å) [CsF₆ octahedron]", "K1": "6 F (2 at 2.57 and 4 at 2.76 Å) [KF₆ octahedron, angles 84 to 96°]", "K2": "6 F (4 at 2.70 and 2 at 2.72 Å) [KF₆ octahedron, angles 87 to 96°]", "K3": "6 F (2 at 2.58, 2 at 2.73 and 2 at 2.77 Å) [KF₆ octahedron, angles 87 to 97°]", "F1": "5 K (1 at 2.57, 2 at 2.72 and 2 at 2.73 Å) and 1 Cs at 2.88 Å", "F2": "5 K at 2.58 to 2.77 Å and 1 Cs at 2.87 Å"}, "shortest_distances_of_other_pairs_Å": {"K–K": 3.83, "Cs–K": 3.84}, "lowest_mixture_of_other_formulas": [{"formula": "KF", "space_group": "Fm-3m", "share_of_atoms": 0.833, "formation_energy_eV_per_atom": -2.929, "structure_is_from": "the Materials Project"}, {"formula": "CsF", "space_group": "Fm-3m", "share_of_atoms": 0.167, "formation_energy_eV_per_atom": -2.856, "structure_is_from": "the Materials Project"}], "energy_above_that_mixture_meV_per_atom": 19}, "notes_on_the_results": {"notes": ["The relaxed crystal is itself among the listed phases, one from Alexandria.", "No moments survive from a start with parallel spins.", "The band gap is indirect, from the zone-boundary point k = (0.5, 0.5, −0.5) to Γ. The least direct gap lies at Γ. Here k is in the reciprocal axes of the conventional cell."]}, "run_times": {"relaxation_and_ground_state": ["The learned potential PET-MAD, first guess at the structure, which DFT may not use (12 atoms): 15 s on 4 vCPUs (Intel Xeon).", "r²SCAN single point, 2 runs (12 atoms): 7 s (36 k-points, spin-polarised) and 10 s (180 k-points) on 4 vCPUs (AMD EPYC).", "r²SCAN relaxation (12 atoms, 36 k-points, 4 steps): 7 s on 4 vCPUs (AMD EPYC).", "r²SCAN single point with band energies (12 atoms, 36 k-points, bands at 97 k-points): 7 s on 16 vCPUs (Intel Xeon).", "r²SCAN single point with band energies (12 atoms, 36 k-points, bands at 45 k-points): 9 s on 4 vCPUs (AMD EPYC).", "Together these used 5.1 vCPU-minutes."]}}